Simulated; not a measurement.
{"formula": "Mn4FeGe3", "space_group": "P-31m", "property": "magnetic moments under pressure", "method": {"name": "r²SCAN, from cells of slightly less and more volume with the shape and atoms relaxed, at 0 K", "program": "dft", "known_error": "In our tests of r²SCAN on three strongly magnetic metals, the net moment's fall with pressure was within 12% of the measured one in two of them, but three times too small in YFe₂, and in 29 crystals whose d ln m/d ln V was 1 or more, another meta-GGA found no magnetic order in half, and typically differed by a factor of two in the rest."}, "notes": ["r²SCAN can give V, Cr or Mn moments that are too large, or that the real metal lacks, and may then make it far too soft. In one test, on ten metals in which a third or more of the atoms were of those elements and had at least 1 μB, three bulk moduli were 24 to 43% below the measured ones, and the rest within 18%.", "The remaining notes are on the crystal's structure and ground state.", "r²SCAN can give a metal moments that are too large, or that the real one lacks, and can choose the wrong order.", "r²SCAN's large moments on Mn made several metals' volumes over 5% too large in our tests."], "values": {"log_moment_slope_with_log_volume": 0.81, "hydrostatic_bulk_modulus_GPa": 107}, "structure": {"cell": {"a": 7.196, "c": 4.946}, "sites": [["Mn", "2c", "1/3", "2/3", 0], ["Mn", "6k", 0.2422, 0, 0.2501], ["Fe", "2d", "1/3", "2/3", 0.5], ["Ge", "6k", 0.3939, 0, 0.7448]], "relaxed_in": "r²SCAN", "starting_structure": "a calculated one from the Materials Project"}, "ground_state": {"method": "r²SCAN", "program": "dft", "energy_above_hull_meV_per_atom": 0, "magnetic_order": "ferromagnetic"}, "notes_on_the_results": {"notes": ["With 2% less and more volume (steps of 0.02 in ln V), and the shape and atoms relaxed, in the same magnetic order, the pressure changes by +2.26 and −2.00 GPa, which is a bulk modulus of 107 GPa. Each 1% of volume changes a by 0.32% and c by 0.37%.", "The integral of the spin density's size, which is 2.14 μB per atom, changes by −1.59% when squeezed and by +1.65% when stretched, so d ln m/d ln V is 0.81. The net moment changes by −0.214 and +0.229 μB per formula unit."]}, "run_times": {"this_property": ["r²SCAN relaxation in a fixed cell, 5 runs (16 atoms, 490 k-points, spin-polarised, 3 steps): 36 to 58 s each on 16 vCPUs (AMD EPYC), summing to 4.0 min."]}}